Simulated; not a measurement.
{"formula": "SrMg2ZnIn", "space_group": "I4mm", "property": "electric field gradients and quadrupole couplings", "method": {"name": "r²SCAN", "program": "dft", "known_error": "In our tests on 74 crystals, 83 quadrupole couplings of various elements lay typically 10% from the measured ones, and within 25% four times in five, though small ones can be far off."}, "notes": ["The gradients are for atoms at rest. Vzz is the tensor's principal value of largest size. A coupling is the size of eQVzz/h, for the isotope's tabulated quadrupole moment Q (Stone, IAEA, INDC(NDS)-0833, 2021).", "Spin–orbit coupling is left out, which can move the gradients at and beside In. In our tests it moved some heavy elements' by next to nothing, and Bi's in Bi₂Se₃ by over half."], "caution": "Some of these results are doubtful; see the notes after them.", "values": {"sites": {"Sr": {"Vzz_1e21_V_per_m2": 2.79, "asymmetry": 0.0, "isotope": "87Sr", "quadrupole_coupling_size_MHz": 20.6, "highest_NQR_line_MHz": 3.43}, "Mg": {"Vzz_1e21_V_per_m2": -0.38, "asymmetry": 0.06, "isotope": "25Mg", "quadrupole_coupling_size_MHz": 1.84, "highest_NQR_line_MHz": 0.552}, "Zn": {"Vzz_1e21_V_per_m2": -1.8, "asymmetry": 0.0, "isotope": "67Zn", "quadrupole_coupling_size_MHz": 5.32, "highest_NQR_line_MHz": 1.6}, "In": {"Vzz_1e21_V_per_m2": -3.36, "asymmetry": 0.0, "Vzz_axis": "along c (towards a neighbouring Zn)", "isotope": "115In", "quadrupole_coupling_size_MHz": 62.8, "highest_NQR_line_MHz": 10.5}}}, "structure": {"cell": {"a": 4.577, "c": 12.431}, "sites": [["Sr", "2a", 0, 0, 0], ["Mg", "4b", 0, 0.5, 0.2395], ["Zn", "2a", 0, 0, 0.6077], ["In", "2a", 0, 0, 0.3912]], "relaxed_in": "r²SCAN", "starting_structure": "a calculated one from the Open Quantum Materials Database"}, "ground_state": {"method": "r²SCAN", "program": "dft", "energy_above_hull_meV_per_atom": 34, "magnetic_order": "none"}, "notes_on_the_results": {"notes": ["At In, a coarser mesh of k-points changes the gradient by 12%.", "By Löwdin's projections, In's p orbital along the axis of Vzz holds 1.13 electrons, and the two across it 1.04 each on average. These counts move charge from anions to cations, so they compare only between sites with like neighbours, and to about 0.03 electron. In our tests an imbalance of under 0.2 electron followed the gradient poorly.", "At Sr, Mg and Zn, a coarser mesh of k-points may change the gradient by up to a quarter, or by 0.04 × 10²¹ V/m² where it is small."]}, "run_times": {"this_property": ["r²SCAN single point with electric field gradients, 2 runs (5 atoms): 20 s (1,600 k-points) and 29 s (3,087 k-points) on 4 vCPUs (AMD EPYC).", "r²SCAN single point (5 atoms, 800 k-points): 14 s on 4 vCPUs (AMD EPYC).", "Together these used 4.2 vCPU-minutes."]}}